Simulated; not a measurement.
{"formula": "TiRh", "space_group": "P4/mmm", "property": "relaxed structure and ground state", "method": {"name": "optB86b-vdW", "program": "VASP 6.6.1", "in_general": "The crystal is relaxed with density functional theory in VASP, a plane-wave PAW code, using optB86b-vdW, a nonlocal van der Waals functional, with spin. DFT starts from a learned potential's guess (PET-MAD or PET-OMat) where that lies near the starting structure, and from the starting structure too where the guess goes far. A few collinear magnetic orders are tried wherever a moment survives, and the relaxation keeps the starting symmetry unless such an order lowers it. All this is at 0 K, for perfectly ordered crystals, without zero-point energy, spin–orbit coupling or a Hubbard U. VASP gives the energies, forces and stresses, and our own optimiser moves the atoms and the cell, with the stress corrected for the finite cutoff."}, "values": {"volume_Å3_per_atom": 14.66, "density_g_per_cm3": 8.54, "formation_energy_eV_per_atom": -0.746, "band_gap_eV": 0.0, "magnetic_order": "none"}, "structure": {"cell": {"a": 2.94, "c": 3.393}, "sites": [["Ti", "1a", 0, 0, 0], ["Rh", "1d", 0.5, 0.5, 0.5]], "relaxed_in": "optB86b-vdW", "starting_structure": "a calculated one from the Materials Project", "before_relaxation": {"space_group": "P4/mmm", "cell": {"a": 2.941, "c": 3.411}, "sites": [["Ti", "1a", 0, 0, 0], ["Rh", "1d", 0.5, 0.5, 0.5]]}}, "notes_on_the_results": {"notes": ["Relaxed TiRh: space group P4/mmm, 2 atoms in the primitive cell, 14.66 Å³ per atom, 8.54 g/cm³", "Neighbours: Ti has 8 Rh at 2.68 Å and 6 Ti (4 at 2.94 and 2 at 3.39 Å). Rh has 8 Ti at 2.68 Å and 4 Rh at 2.94 Å [cuboctahedron].", "Formation energy: −0.746 eV per atom, from ω-Ti (space group P6/mmm; optB86b-vdW puts this form 11 meV per atom lower than hcp Ti) and fcc Rh (space group Fm-3m).", "Magnetism: no moments. No lower state came from starting with parallel or opposed spins.", "Band gap (optB86b-vdW): none, so it is a metal. The density of states at the Fermi level, averaged over about 0.1 eV, is 1.32 per eV per atom."]}, "run_times": {"this_calculation": ["VASP, optB86b-vdW single point, 10 runs (light settings): from 13 s (2 atoms, 1,458 k-points) to 1.9 min (4 atoms, 686 k-points, spin-polarised) on 16 vCPUs, summing to 7.0 min.", "The learned potential PET-OMat, finite-difference Hessian to precondition DFT's relaxation, 2 runs (2 atoms): 8 to 10 s each on 4 vCPUs (AMD EPYC).", "VASP, optB86b-vdW relaxation, 2 runs (2 atoms): 65 s (1,536 k-points, 3 steps) and 2.0 min (3,564 k-points, 4 steps) on 16 vCPUs.", "VASP, optB86b-vdW single point with band energies (2 atoms, 1,452 k-points, bands at 333 k-points): 35 s on 16 vCPUs (AMD EPYC).", "Together these used 2.9 vCPU-hours."]}}